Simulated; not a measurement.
{"formula": "BaTiNiP2", "space_group": "I-4m2", "property": "band gap", "method": {"name": "HSE06, without phonons or spin–orbit coupling, but for the values that name the coupling", "program": "dft", "known_error": "In our tests on eight compounds of Cr, Fe, Co or Ni without moments, HSE06's gap was always wider than the measured one, by 0.5 to 2.3 eV, about as much as it lay above plain r²SCAN's."}, "notes": ["HSE06's band edges were sought on its k-mesh, at points where the ground state's bands lie at or near their edges, and where its own levels pointed to a narrower gap. So a place that symmetry doesn't fix is usually taken from those bands, and is only rough.", "The change that spin–orbit coupling makes to the gap is from HSE06 made self-consistent with it.", "Coordinates of k are in the reciprocal axes of the conventional cell."], "values": {"band_gap_eV": 0.34, "gap_type": "indirect", "valence_top_at": "zone-boundary point k = (0, 0, 1)", "conduction_bottom_at": "near k = (0, 0, 0.51)", "least_direct_gap_eV": 0.38, "least_direct_gap_at": "near k = (0, 0, 0.58)", "band_gap_with_spin_orbit_eV": 0.3, "least_direct_gap_with_spin_orbit_eV": 0.35}, "structure": {"cell": {"a": 3.934, "c": 13.05}, "sites": [["Ba", "2a", 0, 0, 0], ["Ti", "2c", 0, 0.5, 0.25], ["Ni", "2d", 0, 0.5, 0.75], ["P", "4e", 0, 0, 0.3516]], "relaxed_in": "r²SCAN", "starting_structure": "a calculated one from the Alexandria database"}, "ground_state": {"method": "r²SCAN", "program": "dft", "energy_above_hull_meV_per_atom": 8, "band_gap_eV": 0.06, "magnetic_order": "none"}, "notes_on_the_results": {"notes": ["At their nearest, the two edges' k-points lie 0.24 Å⁻¹ apart."]}, "run_times": {"this_property": ["HSE06 single point with band energies, 4 runs (5 atoms, 147 k-points): from 13 s (bands at 7 k-points) to 18 s (bands at 6 k-points) on 16 vCPUs (AMD EPYC), summing to 63 s.", "r²SCAN+SOC single point with band energies (5 atoms, 288 k-points, with a search for the band edges over many further k-points): 9 s on 16 vCPUs (AMD EPYC).", "HSE06+SOC single point with band energies, 3 runs (5 atoms, 147 k-points): from 96 s (bands at 6 k-points) to 1.7 min (bands at 5 k-points) on 16 vCPUs (AMD EPYC), summing to 5.0 min.", "Together these used 99 vCPU-minutes."]}}